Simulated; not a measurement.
{"formula": "Co5Pt", "space_group": "P4/mmm", "property": "optical response and colour of a metal", "method": {"name": "r²SCAN", "program": "dft", "known_error": "In our tests on 21 metals, its reflectance near 633 nm missed the measured one by 4 percentage points in the median, but by 19 to 28 in copper, TiN and AuAl₂, and in an earlier test by 38 in VN."}, "notes": ["The spectrum is that of independent particles, without local fields or spin–orbit coupling. The free electrons' damping isn't calculated, but taken as 0.1 eV. The transitions between bands are smeared by 0.1 eV, and their lifetimes, which would smooth peaks and dips, are left out.", "A reflectance is a flat surface's at normal incidence, and the colour is that of its mirror reflection in daylight. They and ε are means over polarisations. The film is free-standing and has that mean ε, and the sunlight is AM1.5G. The sphere is far smaller than the wavelength, and a value for a range is a mean over photon energy.", "These are the figures of the magnetic order that is given, and can change much with that order. The plasma energy and colour can be far off if the moments are false.", "The lowest plasmon is taken as the first energy at which ε₁ rises through zero with an ε₂ under 2, or under 5 if that zero is sharp.", "The remaining notes are on the crystal's structure and ground state.", "r²SCAN puts the magnetic metals Cr, Fe and Co too low in energy beside many of their compounds, so one that has been made can seem unstable, most of all where that element is among its competing phases.", "r²SCAN can give a metal moments that are too large, or that the real one lacks, and can choose the wrong order."], "caution": "The crystal's structure or ground state is in some doubt; see the notes after the results.", "values": {"unscreened_plasma_energy_of_free_electrons_eV": 6.83, "least_unscreened_plasma_energy_over_polarisations_eV": 6.05, "polarisation_of_plasmon_and_onset": "across c", "lowest_plasmon_eV": null, "interband_onset_eV": null, "reflectance_percent": {"450 nm": 62, "550 nm": 63, "633 nm": 63, "650 nm": 65}, "permittivity_at_633_nm": {"ε1": -8.3, "ε2": 20}, "interband_ε2": {"0.5 eV": 69, "0.75 eV": 52, "1 eV": 44, "1.25 eV": 33, "1.5 eV": 25, "2 eV": 20, "3 eV": 16, "5 eV": 4.5}, "plasmonic_quality_−ε1/ε2_at_633_nm": 0.41, "colour_CIELAB": {"L*": 83, "a*": 0, "b*": 0, "C*": 0}, "sunlight_absorbed_by_an_opaque_piece_percent": 29, "daylight_through_a_10_nm_film_percent": 19, "width_of_hyperbolic_range_eV": 0.0, "absorption_of_a_small_sphere_in_water_um2_per_um3": {"400 to 700 nm": 13, "700 to 1350 nm": 3.5}, "mean_interband_ε2_from_800_to_2500_nm": 42}, "structure": {"cell": {"a": 2.612, "c": 10.304}, "sites": [["Co", "1a", 0, 0, 0], ["Co", "2g", 0, 0, 0.3145], ["Co", "2h", 0.5, 0.5, 0.1579], ["Pt", "1d", 0.5, 0.5, 0.5]], "relaxed_in": "r²SCAN", "starting_structure": "a calculated one from the Alexandria database"}, "ground_state": {"method": "r²SCAN", "program": "dft", "energy_above_hull_meV_per_atom": 73, "magnetic_order": "ferromagnetic"}, "notes_on_the_results": {"notes": ["The free electrons' plasma energy is 6.83 eV (7.2 across c and 6.1 along c). The plasmon is given for light polarised across c, where the crystal conducts best. That polarisation's ε₁ first rises through zero at 10.02 eV, but with an ε₂ of 2.5 that is too damped to count as a plasmon. With such a loss a zero counts only if its width is under a fifth of its energy, and this one's width is 9.74 eV. That polarisation has no plasmon up to 24 eV.", "For light polarised across c, the ε₂ of the transitions between bands is already over 1 at 0.3 eV, the lowest energy that is looked at, so no onset is given.", "At 633 nm, depending on the polarisation, it reflects 65% across c and 59% along c, a contrast of 5 points by the unrounded values.", "The absorption of a small sphere of it in water has no strong, clear peak between 0.5 and 5 eV, but rises to 117 μm² per μm³ by 5 eV. The sphere's plasmon needs ε₁ near −3.5 and a small ε₂.", "The remaining notes are on the crystal's structure and ground state.", "Another structure of this formula, one from Alexandria in space group P-62m, lies 26 meV per atom below the crystal."]}, "run_times": {"this_property": ["r²SCAN single point with independent-particle optics (6 atoms, 1,568 k-points, 784-point k-mesh for the optics, 113 bands, k·p interpolation between the k-points, spin-polarised): 4.5 min on 4 vCPUs (AMD EPYC)."]}}